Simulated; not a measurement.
{"formula": "TbInO3", "space_group": "P6_3cm", "property": "the gap and the moments in HISS, a hybrid with two range separations", "method": {"name": "a middle-range hybrid, starting from the crystal as relaxed in r²SCAN", "program": "dft", "run_in": "HISS", "in_general": "HISS has exact exchange only at middle range (Lucero et al., 2012). Spin–orbit coupling and zero-point motion are left out. Allowing for those, in our tests it usually beat HSE06 in main-group semiconductors above 1.5 eV (tetrahedral ones mostly within 0.3), copper and silver halides, and wide-gap ionic crystals, though there it stays too narrow. Narrower gaps were too wide, and transition-metal oxides' by up to 3 eV. The DFT code gives the levels and the moments, and our own scripts find the band edges among them.", "caveats": ["The 4f electrons of Tb are held in the core, so these bands lack their levels, some of which may really lie inside a gap.", "The authors of HISS fitted its three parameters partly to the band gaps of a small set of solids, and this crystal may have been among them.", "Our PAW files hold the 4f electrons of Tb in the core, as those of a trivalent ion, so its 4f moments and levels are left out unless a method treats that shell by name."]}, "notes": ["The DFT code calculated the crystal as relaxed in r²SCAN, with no atom moved, in HISS, which has exact exchange only at middle range, on PBE: at most 36%, where two electrons are 0.8 Å apart, and none where they meet or are far apart.", "The 4f electrons of Tb are held in the core, so these bands lack their levels, some of which may really lie inside a gap."], "values": {"band_gap_by_HISS_in_eV": 4.28, "excess_of_the_least_direct_gap_over_the_band_gap_by_HISS_in_eV": 0.31}, "structure": {"cell": {"a": 6.312, "c": 12.279}, "sites": [["Tb", "2a", 0, 0, 0], ["Tb", "4b", "1/3", "2/3", 0.0374], ["In", "6c", 0.3335, 0, 0.2712], ["O", "2a", 0, 0, 0.3027], ["O", "4b", "1/3", "2/3", 0.2429], ["O", "6c", 0.3053, 0, 0.1004], ["O", "6c", 0.3626, 0, 0.4402]], "relaxed_in": "r²SCAN", "starting_structure": "a measured one from the Crystallography Open Database"}, "notes_on_the_results": {"notes": ["Band gap (HISS): 4.28 eV, indirect, from a point near k = (0.38, 0, 0) to Γ. The least direct gap is 4.60 eV, at Γ. r²SCAN's own gap is 2.59 eV, and its least direct gap is 2.77 eV. Here k is in the reciprocal axes of the conventional cell."]}, "run_times": {"this_calculation": ["HISS single point with band energies (30 atoms, 32 k-points, bands at 3 k-points): 9.2 min on 16 vCPUs (Intel Xeon)."]}}